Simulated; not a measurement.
{"formula": "GaSnBrCl4", "space_group": "C2/m", "property": "Bader charges", "method": {"name": "r²SCAN+rVV10, with Bader's analysis of the density", "program": "our DFT code", "known_error": "In our tests on over 100 crystals, our DFT code's and VASP's mean charges of an element differed by 0.01 e in the median, and by about 0.3 e at most, in perchlorates, where our DFT code's match a calculation with all the electrons."}, "notes": ["A Bader charge is not an oxidation state: in a salt it's usually smaller, and in an alloy it also counts how the atoms share the space.", "Our own script averages the atoms' charges, and gives any maximum of the density on a bond between two like atoms of a non-metal or metalloid to those atoms.", "The values leave out spin–orbit coupling.", "The remaining notes are on the crystal's structure and ground state.", "The gap of a halide in r²SCAN+rVV10 is typically 25 to 35% too narrow, by our tests."], "structure": {"cell": {"a": 11.614, "b": 9.043, "c": 9.533, "beta": 114.28}, "sites": [["Ga", "4i", 0.1396, 0, 0.3381], ["Sn", "4i", 0.438, 0, 0.7636], ["Br", "4i", 0.3316, 0, 0.9695], ["Cl", "4i", 0.1588, 0, 0.5761], ["Cl", "4i", 0.3315, 0, 0.3547], ["Cl", "8j", 0.0245, 0.1862, 0.2056]], "relaxed_in": "r²SCAN+rVV10", "starting_structure": "a calculated one from the Alexandria database"}, "values": {"mean_charges_e": {"Ga": 1.65, "Sn": 1.28, "Br": -0.53, "Cl": -0.6}, "mean_basin_volumes_Å3": {"Ga": 11.0, "Sn": 24.3, "Br": 38.6, "Cl": 34.0}}, "ground_state": {"method": "r²SCAN+rVV10", "program": "our DFT code", "energy_above_hull_meV_per_atom": 32, "magnetic_order": "none"}, "notes_on_the_results": {"notes": ["The basins leave out 8% of the cell, where the density is under 0.001 electrons per bohr³."]}, "run_times": {"this_property": ["Our DFT code, r²SCAN+rVV10 single point with Bader charges (14 atoms, 100 k-points): 9 s on 16 vCPUs (AMD EPYC)."]}}